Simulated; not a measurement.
{"step": "CH3OH* → CH3O* + H*", "covered_by": "I*, 7 in the cell, or 6.2 a nm²", "face": "Mo(110)", "about": "Part of a network of reactions for the thermal atomic layer deposition of Mo on itself. The slab was cut from the crystal at rev-vdW-DF2's lattice (a = 3.149 Å), and is 6.7 Å thick, with its lowest 50% of atoms held. In rev-vdW-DF2's tests of this slab with Cl, CO and an adatom, a finer k-mesh than the energies' moved an energy of adsorption by up to 0.03 eV (1.5%), a wider cell (where the site was the same) by 0.02 eV (0.8%), and more held layers by 0.02 eV (0.9%), where the percentages are of those energies' mean size. ", "method": "Plane-wave PAW DFT in our DFT code. rev-vdW-DF2 made the structures and vibrations, from starts that learned potentials proposed, and r²SCAN+rVV10, optB88-vdW and RPBE are single points on those structures. optB88-vdW is close kin to rev-vdW-DF2, so their agreement shows little. RPBE has no dispersion, so it binds large fragments too weakly, to the slab and to each other. A star marks what is adsorbed. Energies are electronic, with no zero-point energy unless they say so. PET-MAD ran with D3 dispersion. The slab is Mo64, with its lowest 32 atoms held, in a cell of 1.12 nm² by 25 Å, with a dipole correction. Its k-mesh is 2×2 shifted for structures and 3×3 for energies, which are extrapolated from a Gaussian smearing of 0.2 eV. Each energy had a search for lower electronic states. rev-vdW-DF2's also tested for a magnet, and the other methods have spin only where it found one. In a bond or a structure the slab's atoms are marked (s) and the layer's (l), and z is from the slab's highest atom under the layer alone. Atoms count as bonded within 1.22 times the sum of their covalent radii plus 0.1 Å, and hollows of different stacking aren't told apart. Wavenumbers are with the slab held still, so by the reduced mass the stretch of a bond to one of its atoms is too low, by up to about half where that atom is much the lighter. The layer is held still too, so the stretch of a heavy atom's bond to one of its light atoms can be several times too low. The layer's copies are spectators, and whatever the equation names is added to them. Every structure has that same count, which stay whole on the slab but are arranged anew, and its energy is taken against the layer alone, as its own search arranged it, which needn't be the lowest way. What is added can squeeze the spectators into the rest of a small cell, which can cost more than on a wide face at this coverage. Only a metal atom that is added, bare or in a complex, may bond to spectators, and not if one of its ligands is their like. Any other bond to one counts as another species, and so as another step. Whether such a layer would form, or last at a process's temperature, isn't tested here. Each reactant and product is at its lowest found, in a cell of its own with the whole layer.", "the_layer_alone_in_rev-vdW-DF2": {"copies_by_their_bonds": {"I to 3 Mo": 6, "I to 4 Mo": 1}}, "search": "The learned potential PET-MAD began 18 scans and 40 guesses with the bonds half made, tried tops in 112 further arrangements of the spectators, and refined the lowest. DFT tried 2 of its lowest paths, and a lower one may exist. Moves between sites, of the spectators too, are taken to be faster than the step.", "known_errors": ["Against 15 barriers of small molecules on Ru, Rh, Ir and NiAl, derived from measurements (three are those of functionals that match molecular beams, one of them RPBE), the mean absolute error was 0.41 eV (46% of the mean size) in rev-vdW-DF2, 0.50 (55%) in r²SCAN+rVV10, 0.35 (39%) in optB88-vdW and 0.16 (18%) in RPBE. On average rev-vdW-DF2 put the 7 from the gas 0.56 eV (77%) too low, the 5 splittings on the surface 0.29 eV (31%) too low and the 3 recombinations 0.28 eV (22%) too high. In rev-vdW-DF2, 29 differences between them of over 0.2 eV (0.87 on average) were 58% off, and 86% had the right sign. So rev-vdW-DF2 missed our pass mark (0.2 eV and 25%, with differences under 50% off and 85% right in sign). RPBE met it. Trends between faces are barely tested. No measured case had a halogen, a precursor or a large ligand, or was on Mo or a silicide.", "That check is of clean faces. Among spectators only two values were checked, water's binding among O on Ru and CO's barrier to burning among O on Rh (with 0.44 of a layer, against the measured 0.5), and the mean absolute error was 0.18 eV (20% of the mean size) in rev-vdW-DF2, 0.33 (37%) in r²SCAN+rVV10, 0.18 (21%) in optB88-vdW and 0.27 (30%) in RPBE. These are too few for a pass.", "A lower arrangement may exist. A fragment that is no step's reactant has seldom had such a start.", "Of 161 random states and tops on covered faces, a search twice as long from another seed found one lower by over 0.1 eV for 29 (18%), by 1.12 eV at most, and only a higher one for 25. It found one for 1 of the 2 that had none.", "In 14 random cases with no spin in the narrower cells, VASP's r²SCAN+rVV10 gave the saddles' heights over their two ends within 0.008 eV of this program's on average (1.0% of their mean size), and 0.04 eV at worst."], "outcome": "The top is a saddle that was converged on DFT's forces, with a negative curvature along its mode. DFT relaxations from its two sides gave the structures before and after it. Those could stop at 0.05 eV/Å, so either may be a shelf and no true minimum.", "top_above_the_reactants_eV": {"covered": {"rev-vdW-DF2": 0.37, "r²SCAN+rVV10": 0.39, "optB88-vdW": 0.42, "RPBE": 0.48, "range": "0.11 eV, 27% of their mean size (0.05 eV without RPBE)"}, "clean": {"rev-vdW-DF2": 0.25, "r²SCAN+rVV10": 0.25, "optB88-vdW": 0.28, "RPBE": 0.41}}, "top_above_the_free_molecule_eV": {"covered": {"rev-vdW-DF2": -0.15, "r²SCAN+rVV10": -0.22, "optB88-vdW": -0.16, "RPBE": 0.86, "range": "1.08 eV, 311% of their mean size (0.07 eV without RPBE)", "signs": "differ, but only by RPBE's"}, "clean": {"rev-vdW-DF2": -0.6, "r²SCAN+rVV10": -0.72, "optB88-vdW": -0.59, "RPBE": 0.13}}, "top_above_the_products_eV": {"covered": {"rev-vdW-DF2": 1.75, "r²SCAN+rVV10": 1.89, "optB88-vdW": 1.79, "RPBE": 1.59, "range": "0.30 eV, 17% of their mean size (0.14 eV without RPBE)"}, "clean": {"rev-vdW-DF2": 1.82, "r²SCAN+rVV10": 1.94, "optB88-vdW": 1.86, "RPBE": 1.7}}, "reaction_energy_eV": {"covered": {"rev-vdW-DF2": -1.38, "r²SCAN+rVV10": -1.5, "optB88-vdW": -1.37, "RPBE": -1.12, "range": "0.38 eV, 28% of their mean size (0.13 eV without RPBE)", "signs": "agree"}, "clean": {"rev-vdW-DF2": -1.57, "r²SCAN+rVV10": -1.69, "optB88-vdW": -1.58, "RPBE": -1.29}}, "rise_of_the_top_from_the_clean_face_eV": {"rev-vdW-DF2": 0.45, "r²SCAN+rVV10": 0.5, "optB88-vdW": 0.43, "RPBE": 0.73, "range": "0.30 eV, 57% of their mean size (0.07 eV without RPBE)", "signs": "agree"}, "rates": {"about": "By transition-state theory, at kT/h over the highest in free energy of the top and the two sides, with no tunnelling, diffusion or count of equivalent paths. Where two fragments meet, a constant is per site, and is to be multiplied by both coverages. The adsorbate's atoms vibrate harmonically on a rigid slab, with imaginary modes and those under 50 cm⁻¹ raised to that, which understates the entropy of what is loosely bound. They leave out the layer's own vibrations and the entropy of its arrangements.", "°C": [200, 300, 400], "forward": {"rev-vdW-DF2_zero_point_change_to_the_top_eV": -0.18, "rev-vdW-DF2_prefactor_over_the_top_at_300_°C_per_s": "1.3e+13", "log10_rate_constant_per_s": {"rev-vdW-DF2": [11.0, 11.4, 11.7], "r²SCAN+rVV10": [10.8, 11.3, 11.6], "optB88-vdW": [10.5, 11.0, 11.4], "RPBE": [9.9, 10.5, 10.9], "range": [1.1, 0.9, 0.8], "range_without_RPBE": [0.5, 0.4, 0.3]}}, "backward": {"rev-vdW-DF2_zero_point_change_to_the_top_eV": -0.09, "rev-vdW-DF2_prefactor_over_the_top_at_300_°C_per_s": "1.1e+14", "log10_rate_constant_per_s": {"rev-vdW-DF2": [-3.8, -0.6, 1.7], "r²SCAN+rVV10": [-5.3, -1.9, 0.6], "optB88-vdW": [-4.3, -1.0, 1.3], "RPBE": [-2.1, 0.8, 2.8], "range": [3.2, 2.7, 2.2], "range_without_RPBE": [1.5, 1.3, 1.1]}}, "from_the_gas": {"about": "Of an ideal gas that is trapped at every collision, and then either leaves or takes this step, on 15 sites a nm². It assumes a free way to where the path begins, which may be a ready hole in the layer, so the real chance may be orders of magnitude lower.", "collisions_per_site_and_s_at_10_Pa": [14000.0, 13000.0, 12000.0], "log10_chance_per_collision_if_the_way_in_is_free": {"rev-vdW-DF2": [-0.9, -1.2, -1.4], "r²SCAN+rVV10": [-0.3, -0.7, -1.0], "optB88-vdW": [-0.8, -1.1, -1.3], "RPBE": [-11.6, -10.1, -9.0], "range": [11.3, 9.4, 8.0], "range_without_RPBE": [0.6, 0.5, 0.4]}}}, "in_rev-vdW-DF2": {"apart": {"CH3OH*": "O to 1 Mo", "CH3O*": "O to 3 Mo", "H*": "H to 3 Mo"}, "along_the_path": {"before": {"eV_against_the_top_on_the_structures_mesh": -0.3, "parting_O5–H6_Å": 0.98, "bonded": "O to 1 Mo"}, "top": {"eV_against_the_top_on_the_structures_mesh": 0.0, "parting_O5–H6_Å": 1.18, "bonded": "O to 1 Mo; H to 1 Mo"}, "after": {"eV_against_the_top_on_the_structures_mesh": -1.28, "parting_O5–H6_Å": 2.04, "bonded": "O to 3 Mo; H to 3 Mo"}}, "at_the_top": {"bonds_to_the_slab_Å": {"O5–Mo(s)": [2.23], "H6–Mo(s)": [2.17]}, "own_bonds_Å": {"C1–H2": 1.1, "C1–H3": 1.1, "C1–H4": 1.1, "C1–O5": 1.44, "O5–H6": 1.18}, "bader_charge_e": -0.37, "bader_charges_e": {"C1": 0.43, "H2": 0.03, "H3": 0.03, "H4": 0.03, "O5": -1.1, "H6": 0.21}, "work_function_eV": {"the_layer_alone": 4.12, "with_it": 3.9}, "wavenumbers_cm-1": "1037i 56 105 132 190 234 342 827 933 1107 1111 1331 1403 1415 1432 2930 3010 3013", "to_the_nearest_spectators_Å": ["H3–I(l) 2.96", "H4–I(l) 3.03", "H6–I(l) 3.24"], "structure_Å": "C1 0.00 0.00 3.11; H2 -0.77 0.61 3.60; H3 -0.12 -1.05 3.40; H4 1.00 0.36 3.39; O5 -0.16 0.12 1.68; H6 -1.03 0.83 1.30; Mo(s) 0.91 -0.55 -0.15; Mo(s) -1.88 -0.58 -0.10; I(l) 0.03 -3.78 2.25; I(l) 3.64 1.34 2.26; I(l) 0.06 3.74 2.23"}}, "notes": ["In RPBE the reactant lies above the free molecule at this structure, so barriers and rates from that state mean little there."], "doubts": ["The barrier to getting through the layer from the gas has no estimate here, and may be what limits this step."], "run_times": ["a search for a fragment's layers with the learned potential PET-MAD (74 atoms): 528 s on 16 vCPUs (AMD EPYC).", "anneals by molecular dynamics, and relaxations with a learned potential, and not DFT (71 atoms): 73 s on one shared H100.", "relaxations with a learned potential, and not DFT (71 atoms): 1 s on one shared H100.", "rev-vdW-DF2 relaxation of a slab in our DFT code, 4 runs (71 atoms): 49 to 97 s each on 16 vCPUs (AMD EPYC).", "rev-vdW-DF2 single point on a slab in our DFT code, with a search for lower electronic states, 4 runs (71 to 77 atoms): 24 to 610 s each on 16 vCPUs (AMD EPYC, Intel Xeon).", "a search for a fragment's poses with the learned potential PET-MAD (70 atoms): 112 s on 16 vCPUs (AMD EPYC).", "a search for a step's saddles with the learned potential PET-MAD, 2 runs (70 to 77 atoms): 804 to 1,573 s each on 16 vCPUs (AMD EPYC, Intel Xeon).", "a search for a fragment's poses among spectators with the learned potential PET-MAD (77 atoms): 265 s on 16 vCPUs (AMD EPYC).", "rev-vdW-DF2 search for a saddle and its ends in our DFT code, with the learned potential PET-MAD choosing the steps (77 atoms): 1,677 s on 16 vCPUs (Intel Xeon).", "r²SCAN+rVV10 single point on a slab in our DFT code, with a search for lower electronic states, 2 runs (71 to 77 atoms): 204 to 271 s each on 16 vCPUs (AMD EPYC).", "optB88-vdW single point on a slab in our DFT code, with a search for lower electronic states, 2 runs (71 to 77 atoms): 50 to 68 s each on 16 vCPUs (AMD EPYC).", "RPBE single point on a slab in our DFT code, with a search for lower electronic states, 2 runs (71 to 77 atoms): 38 to 63 s each on 16 vCPUs (AMD EPYC).", "rev-vdW-DF2 force constants of an adsorbate by finite differences in our DFT code (77 atoms): 995 s on 16 vCPUs (Intel Xeon)."]}